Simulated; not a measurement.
{"series": "Loss of H from MH2Cl as a radical, in the gas", "what_changes": "the central atom, M", "about": "These values are gathered from the members' own records, and the series may have further members that aren't given here. A pair of members is compared in the methods that have both. The methods disagree on it if two put it in opposite orders, each by more than any stated margin, and it's otherwise too close to tell if one is within that margin. Signs are counted likewise. A percentage is null where the mean size is within the margin. Agreement between methods doesn't show that they're right.", "quantities": [{"quantity": "the reaction's enthalpy at 298 K, in kJ/mol", "methods_and_checks": ["Single points, in Gaussian bases, on PBE0-D3(BJ) structures, with shared vibrational and spin–orbit terms. CCSD(T) is in a triple-zeta basis, with MP2's correction to quadruple zeta. A member may never have been made. The check that follows covers only the members that are marked as within it. On 36 measured main-group bond enthalpies (nearly all to H, halogens or alkyls, and none of them to Ga or In), ωB97M-V is off by a mean of 10 kJ/mol (3.1%), and passes the marks that were set beforehand."], "members": [{"member": "AlH2Cl", "ωB97M-V": 356.1, "PBE0-D3(BJ)": 330.2, "r²SCAN-D4": 333.7, "ωB97M(2)": 352.7, "CCSD(T)": 352.9}, {"member": "GaH2Cl", "ωB97M-V": 327.3, "PBE0-D3(BJ)": 313.9, "r²SCAN-D4": 316.5, "ωB97M(2)": 330.1, "CCSD(T)": 333.5}, {"member": "InH2Cl", "ωB97M-V": 293.4, "PBE0-D3(BJ)": 276.7, "r²SCAN-D4": 277.0, "ωB97M(2)": 290.9, "CCSD(T)": 290.8}, {"member": "NH2Cl", "ωB97M-V": 384.0, "PBE0-D3(BJ)": 367.8, "r²SCAN-D4": 360.7, "ωB97M(2)": 384.4, "CCSD(T)": 383.0}], "agreement": {"margin": 4.0, "all methods": {"on_each_member's_sign": {"agree": 4, "disagree": 0}, "on_each_pair's_order": {"agree": 6, "disagree": 0}}, "PBE0-D3(BJ) against ωB97M-V": {"on_each_member's_sign": {"agree": 4, "disagree": 0}, "on_each_pair's_order": {"agree": 6, "disagree": 0}, "mean_difference": -18.1, "mean_absolute_difference_as_percent_of_the_mean_size": 5.3, "mean_absolute_difference_in_changes_between_members_as_percent_of_their_mean_size": 12.6}, "r²SCAN-D4 against ωB97M-V": {"on_each_member's_sign": {"agree": 4, "disagree": 0}, "on_each_pair's_order": {"agree": 6, "disagree": 0}, "mean_difference": -18.2, "mean_absolute_difference_as_percent_of_the_mean_size": 5.4, "mean_absolute_difference_in_changes_between_members_as_percent_of_their_mean_size": 14.5}, "ωB97M(2) against ωB97M-V": {"on_each_member's_sign": {"agree": 4, "disagree": 0}, "on_each_pair's_order": {"agree": 6, "disagree": 0}, "mean_difference": -0.675, "mean_absolute_difference_as_percent_of_the_mean_size": 0.7, "mean_absolute_difference_in_changes_between_members_as_percent_of_their_mean_size": 7.2}, "CCSD(T) against ωB97M-V": {"on_each_member's_sign": {"agree": 4, "disagree": 0}, "on_each_pair's_order": {"agree": 6, "disagree": 0}, "mean_difference": -0.15, "mean_absolute_difference_as_percent_of_the_mean_size": 1.0, "mean_absolute_difference_in_changes_between_members_as_percent_of_their_mean_size": 9.9}}}, {"quantity": "the length of the bond that breaks, in Å", "methods_and_checks": ["Relaxed in PBE0-D3(BJ), in the DFT code. On 33 measured gas-phase bond lengths, PBE0-D3(BJ) is off by a mean of 0.009 Å (0.5%), and passes the marks that were set beforehand."], "members": [{"member": "AlH2Cl", "PBE0-D3(BJ)": 1.574}, {"member": "GaH2Cl", "PBE0-D3(BJ)": 1.54}, {"member": "InH2Cl", "PBE0-D3(BJ)": 1.706}, {"member": "NH2Cl", "PBE0-D3(BJ)": 1.015}]}]}